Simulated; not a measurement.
{"formula": "HfZrSi", "space_group": "P-62m", "property": "orbital make-up of the electronic states", "method": {"name": "r²SCAN, with Löwdin's projections of the states", "program": "our DFT code", "known_error": "In our tests on 61 crystals, our DFT code and VASP agreed within 0.05 eV on a centre and 1 point on a share nine times in ten, but another choice of orbitals often changes a share by 10 to 60% of itself, and typically moves a centre by 0.1 eV, or by 0.3 for an early metal's d and 0.7 for a metal's p."}, "notes": ["Our DFT code projects the states on free atoms' orbitals, made orthogonal by Löwdin's method, and our own script averages over energy, so counts and shares are approximate.", "A shell's centre is the mean energy of the middle 80% of its filled states, over all its element's atoms, and its marks are the means around their 10% and 90% points. Its count includes its share of the bonds, so a formally empty shell has one too.", "Energies are from the Fermi level, and states are counted down to −17 eV. A shell may have gaps between its marks, so its centre is a mean and needn't be a level. Weight in a distant band can pull a mark far out, and the centre too.", "Densities of states are of both spins, and are converged to about 5%, except beside narrow peaks and in dips. Those at the Fermi level are averaged over about 0.1 eV, so beside a steep edge they take in its tail.", "The rest of the states lies in shells that aren't named, such as most elements' outer s, or in no orbital, as between the atoms. Most metals' empty p shells aren't projected on, so their neighbours' counts and shares take in part of that weight.", "These states are calculated without spin–orbit coupling, which would split Hf 5d."], "structure": {"cell": {"a": 7.305, "c": 3.761}, "sites": [["Hf", "3f", 0.2542, 0, 0], ["Zr", "3g", 0.5947, 0, 0.5], ["Si", "1b", 0, 0, 0.5], ["Si", "2c", "1/3", "2/3", 0]], "relaxed_in": "r²SCAN", "starting_structure": "a calculated one from the Alexandria database"}, "values": {"filled_shells": {"Hf 5d": {"electrons_per_atom": 3.1, "centre_eV": -1.79, "lower_mark_eV": -5.5, "upper_mark_eV": -0.3}, "Zr 4d": {"electrons_per_atom": 3.1, "centre_eV": -1.49, "lower_mark_eV": -4.8, "upper_mark_eV": -0.3}, "Si 3p": {"electrons_per_atom": 3.0, "centre_eV": -2.72, "lower_mark_eV": -4.5, "upper_mark_eV": -1.2}}, "states_at_the_fermi_level_per_eV_per_atom": 0.41, "mean_states_per_eV_per_atom_in_ranges_from_the_fermi_level": {"−1.5 to 0 eV": 0.93, "−0.3 to 0 eV": 0.77, "0 to 0.3 eV": 0.33, "0 to 1.5 eV": 0.57}, "shares_at_the_fermi_level_percent": {"Zr 4d": 47, "Hf 5d": 39, "Si 3p": 7, "the rest": 7}, "states_at_the_fermi_level_per_eV_per_atom_of_its_element": {"Hf 5d": 0.49, "Zr 4d": 0.58, "Si 3p": 0.09}}, "ground_state": {"method": "r²SCAN", "program": "our DFT code", "energy_above_hull_meV_per_atom": 25, "magnetic_order": "none"}, "notes_on_the_results": {"notes": ["Within 1.5 eV of the Fermi level the density of states, per eV and atom and averaged over about 0.1 eV, is highest (1.41) at −0.70 eV. It stays above half of that from −1.18 to −0.12 eV. Within 1.5 eV of the Fermi level it is lowest (0.24) at −1.40 eV.", "The remaining notes are on the crystal's structure and ground state.", "Another structure of this formula, one from Alexandria in space group Fmmm, lies 22 meV per atom below the crystal."]}, "run_times": {"this_property": ["Our DFT code, r²SCAN single point with density of states (9 atoms, 360 k-points, 2,178-point k-mesh for the density of states): 54 s on 16 vCPUs (Intel Xeon)."]}}